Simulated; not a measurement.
{"formula": "TiSn2O6", "space_group": "P4_2/mnm", "property": "band gap under pressure", "method": {"name": "r²SCAN, from cells of slightly less and more volume with the shape and atoms relaxed, at 0 K", "program": "dft", "known_error": "In our tests of r²SCAN on nine mostly stiff crystals without moments, the gap's dE/d ln V was on average 1.0 eV from the measured one and its dE/dP 7 meV per GPa, though a soft crystal's error per GPa can be many times that."}, "notes": ["The slopes leave out spin–orbit coupling, which can change them.", "The remaining notes are on the crystal's structure and ground state.", "The gap in r²SCAN is typically 20 to 30% too narrow, by our tests."], "values": {"gap_slope_with_pressure_meV_per_GPa": 14.6, "gap_slope_with_log_volume_eV": -3.12, "least_direct_gap_slope_with_log_volume_eV": -3.12, "hydrostatic_bulk_modulus_GPa": 214}, "structure": {"cell": {"a": 4.704, "c": 9.383}, "sites": [["Ti", "2a", 0, 0, 0], ["Sn", "4e", 0, 0, 0.3338], ["O", "4f", 0.2971, 0.2971, 0], ["O", "8j", 0.3089, 0.3089, 0.3395]], "relaxed_in": "r²SCAN", "starting_structure": "a calculated one from the Open Quantum Materials Database"}, "ground_state": {"method": "r²SCAN", "program": "dft", "energy_above_hull_meV_per_atom": 33, "band_gap_eV": 2.23, "band_gap_with_spin_orbit_eV": 2.23, "magnetic_order": "none"}, "notes_on_the_results": {"notes": ["With 2% less and more volume (steps of 0.02 in ln V), and the shape and atoms relaxed, the pressure changes by +4.49 and −4.05 GPa, which is a bulk modulus of 214 GPa. Each 1% of volume changes a by 0.40% and c by 0.19%.", "The r²SCAN gap changes by +63 meV when squeezed and by −61 meV when stretched, so dE/d ln V is −3.12 eV and dE/dP is 14.6 meV per GPa.", "The gap stays direct, so the least direct gap has nearly the same slope."]}, "run_times": {"this_property": ["r²SCAN relaxation in a fixed cell, 5 runs (18 atoms, 192 k-points): from 7 s (1 step) to 12 s (4 steps) on 16 vCPUs (AMD EPYC), summing to 50 s.", "r²SCAN single point with band energies, 3 runs (18 atoms, 75 k-points, bands at 30 k-points): 11 s each on 4 vCPUs (AMD EPYC), summing to 33 s.", "Together these used 16 vCPU-minutes."]}}